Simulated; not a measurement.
{"formula": "Li2MoO4", "space_group": "R-3", "property": "relaxed structure and ground state", "method": {"name": "B3LYP", "program": "dft", "in_general": "The crystal is relaxed with density functional theory in a plane-wave PAW code, using B3LYP, a hybrid functional that was fitted to molecules, with a fifth of exact exchange, with spin. DFT starts from a learned potential's guess (PET-MAD or PET-OMat) where that lies near the starting structure, and from the starting structure too where the guess goes far. A few collinear magnetic orders are tried wherever a moment survives, and the relaxation keeps the starting symmetry unless such an order lowers it. All this is at 0 K, for perfectly ordered crystals, without zero-point energy, spin–orbit coupling, a Hubbard U or long-range dispersion forces. Here r²SCAN relaxes each crystal first and searches its magnetic orders. B3LYP then relaxes it again on a coarser k-mesh, and its energy is corrected to the usual mesh by the change that r²SCAN shows between the two. In HSE06, where we tested it, that leaves an error of about 2 meV per atom in an insulator, and up to 20 in a metal. Where both functionals give a crystal no moments and a gap of over 0.15 eV, and r²SCAN shows that the coarser mesh displaces its structure, that is corrected in the same way."}, "structure": {"cell": {"a": 14.445, "c": 9.622}, "sites": [["Li", "18f", 0.0165, 0.2103, 0.4141], ["Li", "18f", 0.0192, 0.2123, 0.0852], ["Mo", "18f", 0.0159, 0.2119, 0.7498], ["O", "18f", 0.0009, 0.3259, 0.7487], ["O", "18f", 0.0837, 0.2103, 0.5975], ["O", "18f", 0.0849, 0.2117, 0.9019], ["O", "18f", 0.0971, 0.2099, 0.2494]], "relaxed_in": "B3LYP", "starting_structure": "a measured one from the Crystallography Open Database", "before_relaxation": {"space_group": "R-3", "cell": {"a": 14.318, "c": 9.576}, "sites": [["Li", "18f", 0.0194, 0.2117, 0.4139], ["Li", "18f", 0.0242, 0.2136, 0.0851], ["Mo", "18f", 0.0193, 0.2151, 0.7494], ["O", "18f", 0.0019, 0.3283, 0.7487], ["O", "18f", 0.0875, 0.2138, 0.5965], ["O", "18f", 0.0889, 0.2145, 0.9019], ["O", "18f", 0.0996, 0.2098, 0.2502]]}}, "values": {"volume_Å3_per_atom": 13.8, "density_g_per_cm3": 2.99, "formation_energy_eV_per_atom": -2.418, "band_gap_eV": 6.3, "least_direct_gap_eV": 6.35, "magnetic_order": "none"}, "measured": ["Measured at 150 K: a = 14.318 Å and c = 9.576 Å (Yip et al., Dalton Transactions, 2009; COD 7024042). The relaxed volume is 2.3% larger. In the measured cell, the relaxed fractional coordinates put every atom within 0.07 Å of its measured place."], "notes_on_the_results": {"notes": ["Relaxed Li₂MoO₄: space group R-3, 42 atoms in the primitive cell, 13.80 Å³ per atom, 2.99 g/cm³", "Neighbours: Li1 and Li2 have 4 O at 1.95 to 2.01 Å [LiO₄ tetrahedron, angles 103 to 116°]. Mo has 4 O at 1.77 Å [MoO₄ tetrahedron]. O1, O2, O3 and O4 have 1 Mo at 1.77 Å and 2 Li at 1.95 to 2.01 Å. The shortest Li–Li distance is 3.16 Å and Li–Mo 3.23 Å.", "Formation energy: −2.418 eV per atom, from bcc Li (space group Im-3m), bcc Mo (space group Im-3m) and O₂ molecules.", "Magnetism: no moments.", "r²SCAN had relaxed the crystal to 13.42 Å³ per atom.", "Band gap (B3LYP): 6.30 eV, indirect, from Γ to a point near the zone-boundary point k = (1, 0, 0). The least direct gap is 6.35 eV, at a point near k = (0.27, −0.07, 0.13). On this structure r²SCAN's gap is 4.89 eV, and its least direct gap is 4.92 eV. Here k is in the reciprocal axes of the conventional cell."]}, "run_times": {"this_calculation": ["The learned potential PET-MAD, first guess at the structure, which DFT may not use (42 atoms): 11 s on 4 vCPUs (AMD EPYC).", "r²SCAN single point, 3 runs (42 atoms): from 11 s (3×3×3 k-mesh, spin-polarised) to 18 s (80 k-points) on 16 vCPUs, summing to 43 s.", "r²SCAN single point (42 atoms, 2×2×2 k-mesh): 10 s on 4 vCPUs (Intel Xeon).", "r²SCAN relaxation (42 atoms, 3×3×3 k-mesh, 4 steps): 9 s on 16 vCPUs (Intel Xeon).", "B3LYP relaxation (42 atoms, 2×2×2 k-mesh, 5 steps): 1.7 min on 16 vCPUs (Intel Xeon).", "r²SCAN single point with band energies, 2 runs (42 atoms, 3×3×3 k-mesh): 20 s (bands at 47 k-points) and 24 s (bands at 70 k-points) on 16 vCPUs.", "B3LYP single point with band energies (42 atoms, 3×3×3 k-mesh, bands at 5 k-points): 82 s on 16 vCPUs (Intel Xeon).", "Together these used 76 vCPU-minutes."]}}